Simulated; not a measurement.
{"formula": "Fe(BF4)3", "space_group": "P6_3/m", "property": "refractive index and optical absorption", "method": {"name": "r²SCAN+U+rVV10 by independent particles, moved to HSE06's gap, without excitons, local fields, phonons or spin–orbit coupling", "program": "dft", "known_error": "We have no test on magnets, and in our tests on 54 other crystals with direct gaps over 1.2 eV, it missed the refractive index measured below the gap by 3% on average."}, "notes": ["In a magnet one shift for all transitions is crude, and those within an ion's own shell, which colour many such crystals, are missing. Local fields would lower the index and the absorption most for light polarised perpendicular to its chains.", "The onsets share the error of HSE06's gap. In our tests on 44 magnetic insulators of 3d metals, HSE06 missed the measured gap, mostly an edge of absorption, by 0.7 eV on average, and was usually too wide.", "The remaining notes are on the crystal's structure and ground state.", "In our tests on five chlorides and bromides, the gap in r²SCAN with a U was up to 1.5 eV too narrow. We have tested no fluoride, whose gap may be several eV too narrow.", "r²SCAN+U+rVV10 can choose the wrong magnetic order, or give one to a crystal that really has none."], "caution": "The crystal's structure or ground state is in some doubt; see the notes after the results.", "values": {"refractive_index_at_long_wavelengths": 1.45, "electronic_permittivity": 2.1, "refractive_index_at_589_nm": 1.47, "refractive_index_at_589_nm_by_polarisation": {"across c": 1.46, "along c": 1.49}, "birefringence_at_long_wavelengths": 0.024, "birefringence_at_589_nm": 0.027, "abbe_number": 33, "onset_of_direct_absorption_at_1_per_μm_eV": 4.37, "onset_above_band_gap_eV": 0.05, "onset_of_direct_absorption_at_10_per_μm_eV": 4.89, "direct_absorption_at_589_nm_per_μm": 0, "efficiency_of_an_ideal_solar_cell_0.5_μm_thick_by_direct_absorption_percent": 0.0}, "structure": {"cell": {"a": 9.124, "c": 4.926}, "sites": [["Fe", "2c", "1/3", "2/3", 0.25], ["B", "6h", 0.4032, 0.1061, 0.25], ["F", "6h", 0.2373, 0.0422, 0.25], ["F", "6h", 0.4631, -0.0039, 0.25], ["F", "12i", 0.2209, 0.7431, 0.5147]], "relaxed_in": "r²SCAN+U+rVV10 (U = 2.5 eV on Fe)", "starting_structure": "a calculated one from the Alexandria database"}, "ground_state": {"method": "r²SCAN+U+rVV10", "program": "dft", "energy_above_hull_meV_per_atom": 51, "magnetic_order": "antiferromagnetic"}, "notes_on_the_results": {"notes": ["Every transition is moved up by 1.46 eV, which makes the least direct gap 4.32 eV, as in HSE06. That is also its band gap.", "The transition across r²SCAN+U+rVV10's least direct gap is forbidden or nearly so: its Kane energy 2|p|²/m is under 0.01 eV. No transition at that point up to 3.0 eV higher has a mean Kane energy of 1 eV.", "The polarisations' onsets lie close together: their spread, from where one reaches 1 per μm to where all do, is 0.02 eV.", "Up to 11 eV, the mean ε₂, smoothed by 0.1 eV, has peaks of 1.3 at 5.1 eV, 0.73 at 6.0 eV and 0.27 at 10.3 eV.", "The remaining notes are on the crystal's structure and ground state.", "The crystal's relaxation moved far from the starting structure."]}, "run_times": {"this_property": ["HSE06 single point (64 atoms, 2×2×2 k-mesh, spin-polarised): 40 s on 16 vCPUs (AMD EPYC).", "r²SCAN+U+rVV10 single point with independent-particle optics (64 atoms, 4×4×4 k-mesh, 403 bands, k·p interpolation between the k-points, spin-polarised): 2.3 min on 16 vCPUs (AMD EPYC).", "r²SCAN+U+rVV10 single point with independent-particle optics (64 atoms, 4×4×4 k-mesh, 1 k-point for the optics, 113 empty bands, spin-polarised): 1.8 min on 16 vCPUs (AMD EPYC).", "Together these used 75 vCPU-minutes."]}}